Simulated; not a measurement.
{"property": "hyperfine couplings of a paramagnetic defect, as ESR and ENDOR would see them", "host": "bixbyite Y₂O₃", "formula": "Y2O3", "defect": "F on a site of O next to Si on a site of Y", "symbol": "F_O–Si_Y", "charge": 1, "spin_S": "1/2", "lies_on": "site 2 of Y's 2 kinds (6 O at a mean 2.28 Å in the crystal)", "method": "Every coupling is calculated by DFT, and not measured, in the plane-wave PAW program VASP 6.6.1 (a patched build), with the tensors as in Szász, Hornos, Marsman and Gali (Phys. Rev. B 88, 075202). Each is under its method's name: the screened hybrid HSE06; DD-PBE0, an unscreened hybrid with a share of 1/ε∞ = 0.267 of exact exchange (with ε∞ from r²SCAN in our DFT code); the meta-GGA r²SCAN; or the GGA PBEsol. With less exact exchange a trapped carrier tends to spread further. The cell has 160 sites, on r²SCAN's lattice from our DFT code, with the Γ point alone, a cutoff of 400 eV and the PAW files F, O, Si_GW and Y_sv. The starting structure and the spin came from an earlier search over sites, shapes and spins, in r²SCAN and HSE06 in our DFT code. HSE06 relaxed it at that spin, aiming at forces under 0.05 eV/Å. Each method was then made self-consistent at that one structure and spin, from HSE06's orbitals. The contact term includes VASP's perturbative term for the core's polarisation at F and O, which VASP finds with a GGA's potential in every method. It leaves out the frozen core's polarisation at Si and Y. The calculation is scalar-relativistic, with no spin–orbit coupling, and so has no g shift and no orbital term. It has no vibrations either. Nuclear spins, moments and abundances are from EasySpin's table, after Stone (IAEA INDC(NDS)-0658 and 0650).", "lab_check": "Couplings of a host's own d metal, or of a guest like it, with spin in its d shell are hardly checked, and may be as poor as those of other transition metals. For transition-metal guests' own nuclei, the method missed its check against 28 measured couplings: HSE06's median error in a coupling's size was 39%, with 8 within 30%. DD-PBE0's was 39%, r²SCAN's 51% and PBEsol's 48%. Even the 16 d³ and d⁵ ions of V to Fe, which have little orbital moment, were all too small in size in HSE06, by 30 to 57%. The 5 d⁷ and d⁸ ions of Co, Ni and Cu, whose orbital term is left out, were all too large, by 15 to 216%. For nuclei other than transition-metal guests' own, the method passed its check against 73 measured couplings of 45 centres: HSE06's median error in a coupling's size was 7%, with 65 within 30%. DD-PBE0's was 7%, r²SCAN's 10% and PBEsol's 19%. HSE06's median error in 16 measured quadrupole couplings' sizes was 8%, and 58 of 71 centres had the point group of their source's model. Signs weren't checked, and many of the measured values were read from abstracts or from others' tables. Another 8 measured centres have no finished calculation.", "known_error": "In tests in HSE06 on a few centres, the largest coupling of the atom with the most spin changed by up to 7% in a cell twice as large (5 centres, in SiC, AlN, Si₃N₄ and HfO₂), by up to 3% with a higher cutoff and finer grids (9 centres), and by under 1% when relaxed further (10). In the first two of those tests, weaker couplings changed by up to 11% and 6%. All of those were at the Γ point. For five more centres in smaller cells of InGaZnO₄, In₂O₃ and ZnO, three of them at a mean-value point, the higher cutoff and finer grids changed none by over 4%. In narrower gaps the spin reaches further, and the errors are larger: for Se⁺ in Si, in PBEsol, 512 sites on a mesh changed the nearest Si's coupling by about 20%, and a weaker one by over a factor of two. Each PAW file was tested on a few small radicals or free ions, against all-electron X2C in PySCF in the same functional, with the coupling's operator by our own code. Each isotope below has VASP's error in a for the worst test with s-like spin, and for the worst with pure p or d spin, whose a comes from polarisation alone, where there was such a test. Those errors are percentages of the all-electron HSE06 value, and a positive one lies on the side away from zero. With p or d spin, much of r²SCAN's and PBEsol's difference from HSE06 in a is this error in the core's treatment, so b and the atoms' spins compare the functionals more fairly. The field gradients weren't tested in that way. Quadrupole couplings of B, Zn, Ga, Ge and In may be somewhat off. Searching 61 defects again, with three times the random moves, found a lower state at 7 of their 183 stable charges (4%).", "definitions": "Couplings are for H = S·A·I, with the state's whole spin S, and include the sign of the isotope's magnetic moment. The isotropic part a is the contact term. The axial part b is half of the dipolar principal value of largest size, so an axial tensor has a + 2b along its axis and a − b across it. At g = 2, 28.0 MHz splits a line by 1 mT. Vzz is the electric field gradient's principal value of largest size, and η is |Vxx − Vyy|/|Vzz|. In the methods other than HSE06, b and Vzz are from the principal values whose axes lie nearest to HSE06's. An atom's spin is the net spin, in electrons, of all the space that is nearer to it than to any other atom, so a vacancy's is shared among its neighbours. The parts by angular momentum are those within its PAW sphere, which misses much of a diffuse orbital and can take in some of a neighbour's. Places are in Å from the defect's middle. They and the axes are in the Cartesian frame of the primitive cell below. A small v is a vacancy.", "notes": ["In the search this charge was never the lowest, at any Fermi level in the gap, so it would be seen only out of equilibrium, as after light or irradiation.", "Spin lies in the d shell of Y. Except in high-spin d⁵ and octahedral d³, the missing orbital term can change its couplings by up to a factor of three, or even their sign."], "structure_in_HSE06": {"in_words": "One F lies 0.45 Å from a 4-fold site of O, with 3 Y at 2.25 to 2.36 Å and 4 O at 2.74 to 2.88 Å. One Si lies 0.36 Å from a 6-fold site of Y, with 4 O at 1.66 to 1.69 Å. Those two atoms are 2.97 Å apart.", "atoms_as_element_x_y_z_spin": ["F -0.92 -0.86 0.79 0.00", "Si 0.92 0.86 -0.79 0.00", "O 0.02 1.80 0.25 0.05", "O 1.96 1.78 -1.74 0.00", "O 0.06 -0.17 -1.81 0.00", "O 1.93 -0.06 0.20 0.00", "Y -1.78 -1.75 -1.09 0.00", "Y 0.94 -1.43 1.97 0.00", "Y -1.68 1.03 1.98 0.27", "O -0.34 -0.18 3.38 0.04", "O -2.79 -2.89 0.49 0.00", "O -0.91 2.69 -2.31 0.00", "O -0.24 -3.01 2.94 0.00", "O -3.20 -0.43 2.94 0.01", "Y 0.89 3.88 1.97 0.20"]}, "spin_on_all_atoms_by_element": {"HSE06": {"F": 0.01, "O": 0.36, "Si": 0.01, "Y": 0.63}, "DD-PBE0": {"F": 0.01, "O": 0.36, "Si": 0.01, "Y": 0.63}, "r²SCAN": {"F": 0.01, "O": 0.36, "Si": 0.01, "Y": 0.63}, "PBEsol": {"F": 0.01, "O": 0.37, "Si": 0.01, "Y": 0.61}}, "isotopes": {"²⁹Si": {"I": "1/2", "γ/2π_MHz/T": -8.465, "natural_abundance_percent": 4.6832, "tests_on_radicals": {"with s-like spin": {"all_electron_a_in_HSE06_MHz": -416, "VASP's_error_percent": {"HSE06": 1, "r²SCAN": -5, "PBEsol": 2}}, "with pure p spin": {"all_electron_a_in_HSE06_MHz": -145, "VASP's_error_percent": {"HSE06": 3, "r²SCAN": -15, "PBEsol": 8}}, "VASP's_error_in_b_in_HSE06_percent": -1}}, "¹⁹F": {"I": "1/2", "γ/2π_MHz/T": 40.078, "natural_abundance_percent": 100.0, "tests_on_radicals": {"with s-like spin": {"all_electron_a_in_HSE06_MHz": 999, "VASP's_error_percent": {"HSE06": -1, "r²SCAN": 7, "PBEsol": 0}}, "with pure p spin": {"all_electron_a_in_HSE06_MHz": 153, "VASP's_error_percent": {"HSE06": 32, "r²SCAN": 205, "PBEsol": 59}}, "VASP's_error_in_b_in_HSE06_percent": 1}}, "⁸⁹Y": {"I": "1/2", "γ/2π_MHz/T": -2.095, "natural_abundance_percent": 100.0, "tests_on_radicals": {"with pure d spin": "none", "with s-like spin": {"all_electron_a_in_HSE06_MHz": -782, "VASP's_error_percent": {"HSE06": 3, "r²SCAN": 4, "PBEsol": 3}}, "VASP's_error_in_b_in_HSE06_percent": 8}}, "¹⁷O": {"I": "5/2", "γ/2π_MHz/T": -5.774, "Q_barn": -0.0256, "natural_abundance_percent": 0.038, "tests_on_radicals": {"with s-like spin": {"all_electron_a_in_HSE06_MHz": -275, "VASP's_error_percent": {"HSE06": 3, "r²SCAN": 15, "PBEsol": 6}}, "with pure p spin": {"all_electron_a_in_HSE06_MHz": -58.8, "VASP's_error_percent": {"HSE06": 5, "r²SCAN": 69, "PBEsol": 19}}, "VASP's_error_in_b_in_HSE06_percent": 2}}}, "about_the_shells": "No symmetry was imposed on the runs. The approximate point group has those of the crystal's operations that keep the nearby atoms within 0.07 Å (0.2 Å in a flexible network, if its bonds match), and the main spins and their couplings within 15%, in HSE06 or on a mesh if one was run. Spins and tensors are averaged over it, since the supercell and its k-point often have less symmetry than the defect. Where they split like nuclei by more than that, the group found is too low. A shell is the nuclei of one element that lie about as far from the defect's middle and whose principal values match within about 5% of the largest, by symmetry or by chance. Its values are their mean, and its place, neighbours and axis are those of one of them. Only the defect's own atoms, those with the most spin and the most strongly coupled are given, and none that lies nearly as close to the defect's image in the next cell. The values are for one frozen structure, whose spin can be gathered on fewer atoms than ESR finds. A real centre that hops or tunnels between like distortions shows their average, and one on another of the host's sites may differ.", "approximate_point_group": "C1", "shells": [{"nucleus": "²⁹Si", "count": 1, "role": "the defect's own", "place_Å": "0.92 0.86 -0.79", "from_the_nearest_atom_with_the_most_spin_Å": 3.8, "neighbours": "4 O at 1.66 to 1.69 Å", "spin_on_each_atom": {"HSE06": 0.005, "DD-PBE0": 0.005, "r²SCAN": 0.005, "PBEsol": 0.006}, "spin_in_its_sphere_in_HSE06": {"s": 0.002, "p": 0.002}, "isotropic_a_MHz": {"HSE06": -22.3, "DD-PBE0": -21.9, "r²SCAN": -23.5, "PBEsol": -28.9}, "axial_b_MHz": {"HSE06": -0.73, "DD-PBE0": -0.74, "r²SCAN": -0.74, "PBEsol": -0.62}, "principal_values_in_HSE06_MHz": [-23.8, -21.7, -21.5], "axis_of_b_in_HSE06": "0.74 -0.54 -0.39"}, {"nucleus": "¹⁹F", "count": 1, "role": "the defect's own", "place_Å": "-0.92 -0.86 0.79", "from_the_nearest_atom_with_the_most_spin_Å": 2.36, "neighbours": "3 Y at 2.25 to 2.36 Å", "spin_on_each_atom": {"HSE06": 0.005, "DD-PBE0": 0.005, "r²SCAN": 0.005, "PBEsol": 0.007}, "isotropic_a_MHz": {"HSE06": 14.6, "DD-PBE0": 13.9, "r²SCAN": 18.1, "PBEsol": 27.5}, "core's_part_of_a_in_HSE06_MHz": -0.56, "axial_b_MHz": {"HSE06": 1.45, "DD-PBE0": 1.4, "r²SCAN": 1.92, "PBEsol": 1.62}, "principal_values_in_HSE06_MHz": [17.5, 14.5, 11.8]}, {"nucleus": "⁸⁹Y", "count": 1, "role": "the one with the most spin in HSE06", "place_Å": "-1.68 1.03 1.98", "neighbours": "5 O at 2.25 to 2.55 Å and 1 F at 2.36 Å", "spin_on_each_atom": {"HSE06": 0.266, "DD-PBE0": 0.266, "r²SCAN": 0.265, "PBEsol": 0.241}, "spin_in_its_sphere_in_HSE06": {"s": 0.021, "p": 0.039, "d": 0.122, "f": 0.003}, "isotropic_a_MHz": {"HSE06": -95.5, "DD-PBE0": -95.8, "r²SCAN": -95.3, "PBEsol": -95.7}, "axial_b_MHz": {"HSE06": -4.43, "DD-PBE0": -4.53, "r²SCAN": -4.57, "PBEsol": -3.95}, "principal_values_in_HSE06_MHz": [-104, -92.0, -90.2], "axis_of_b_in_HSE06": "0.61 0.77 0.20"}, {"nucleus": "⁸⁹Y", "count": 1, "place_Å": "0.89 3.88 1.97", "from_the_nearest_atom_with_the_most_spin_Å": 3.84, "neighbours": "6 O at 2.22 to 2.84 Å", "spin_on_each_atom": {"HSE06": 0.205, "DD-PBE0": 0.205, "r²SCAN": 0.202, "PBEsol": 0.185}, "spin_in_its_sphere_in_HSE06": {"s": 0.014, "p": 0.039, "d": 0.084, "f": 0.003}, "isotropic_a_MHz": {"HSE06": -62.8, "DD-PBE0": -63.2, "r²SCAN": -62.4, "PBEsol": -62.1}, "axial_b_MHz": {"HSE06": -5.14, "DD-PBE0": -5.23, "r²SCAN": -5.48, "PBEsol": -4.6}, "principal_values_in_HSE06_MHz": [-73.1, -58.5, -56.8], "axis_of_b_in_HSE06": "0.74 0.61 -0.29"}, {"nucleus": "¹⁷O", "count": 1, "place_Å": "0.02 1.80 0.25", "from_the_nearest_atom_with_the_most_spin_Å": 2.55, "neighbours": "1 Si at 1.66 Å and 3 Y at 2.55 to 2.84 Å", "spin_on_each_atom": {"HSE06": 0.048, "DD-PBE0": 0.048, "r²SCAN": 0.045, "PBEsol": 0.043}, "spin_in_its_sphere_in_HSE06": {"s": 0.003, "p": 0.005}, "isotropic_a_MHz": {"HSE06": -31.2, "DD-PBE0": -31.7, "r²SCAN": -32.0, "PBEsol": -30.5}, "core's_part_of_a_in_HSE06_MHz": 0.35, "axial_b_MHz": {"HSE06": -1.5, "DD-PBE0": -1.55, "r²SCAN": -1.65, "PBEsol": -1.06}, "principal_values_in_HSE06_MHz": [-34.2, -29.9, -29.4], "axis_of_b_in_HSE06": "-0.03 0.34 0.94", "quadrupole_coupling_eQVzz/h_MHz": {"HSE06": -4.03, "DD-PBE0": -4.03, "r²SCAN": -3.82, "PBEsol": -3.75}, "η_in_HSE06": 0.32}, {"nucleus": "¹⁷O", "count": 1, "place_Å": "-0.71 4.83 3.30", "from_the_nearest_atom_with_the_most_spin_Å": 4.14, "neighbours": "4 Y at 2.24 to 2.29 Å", "spin_on_each_atom": {"HSE06": 0.07, "DD-PBE0": 0.07, "r²SCAN": 0.068, "PBEsol": 0.063}, "spin_in_its_sphere_in_HSE06": {"s": 0.002, "p": 0.014}, "isotropic_a_MHz": {"HSE06": -18.0, "DD-PBE0": -18.5, "r²SCAN": -19.9, "PBEsol": -16.0}, "core's_part_of_a_in_HSE06_MHz": 2.29, "axial_b_MHz": {"HSE06": -3.73, "DD-PBE0": -3.82, "r²SCAN": -4.07, "PBEsol": -3.18}, "principal_values_in_HSE06_MHz": [-25.5, -14.7, -13.9], "axis_of_b_in_HSE06": "0.11 0.99 0.10", "quadrupole_coupling_eQVzz/h_MHz": {"HSE06": -1.05, "DD-PBE0": -1.06, "r²SCAN": -1.11, "PBEsol": -1.02}, "η_in_HSE06": 0.22}, {"nucleus": "¹⁷O", "count": 1, "place_Å": "-2.87 2.41 3.30", "from_the_nearest_atom_with_the_most_spin_Å": 2.25, "neighbours": "4 Y at 2.24 to 2.29 Å", "spin_on_each_atom": {"HSE06": 0.059, "DD-PBE0": 0.06, "r²SCAN": 0.058, "PBEsol": 0.053}, "spin_in_its_sphere_in_HSE06": {"s": 0.002, "p": 0.013}, "isotropic_a_MHz": {"HSE06": -14.9, "DD-PBE0": -15.3, "r²SCAN": -16.7, "PBEsol": -13.7}, "core's_part_of_a_in_HSE06_MHz": 2.04, "axial_b_MHz": {"HSE06": -3.33, "DD-PBE0": -3.4, "r²SCAN": -3.63, "PBEsol": -2.79}, "principal_values_in_HSE06_MHz": [-21.6, -11.9, -11.4], "axis_of_b_in_HSE06": "0.93 0.34 -0.13", "quadrupole_coupling_eQVzz/h_MHz": {"HSE06": -0.85, "DD-PBE0": -0.86, "r²SCAN": -0.91, "PBEsol": -0.79}, "η_in_HSE06": 0.42}, {"nucleus": "¹⁷O", "count": 1, "place_Å": "2.13 2.31 2.92", "from_the_nearest_atom_with_the_most_spin_Å": 4.13, "neighbours": "4 Y at 2.21 to 2.31 Å", "spin_on_each_atom": {"HSE06": 0.054, "DD-PBE0": 0.055, "r²SCAN": 0.053, "PBEsol": 0.048}, "spin_in_its_sphere_in_HSE06": {"s": 0.001, "p": 0.009}, "isotropic_a_MHz": {"HSE06": -12.1, "DD-PBE0": -12.5, "r²SCAN": -13.7, "PBEsol": -10.7}, "core's_part_of_a_in_HSE06_MHz": 1.43, "axial_b_MHz": {"HSE06": -2.39, "DD-PBE0": -2.47, "r²SCAN": -2.74, "PBEsol": -1.9}, "principal_values_in_HSE06_MHz": [-16.9, -9.92, -9.58], "axis_of_b_in_HSE06": "0.99 0.04 -0.13", "quadrupole_coupling_eQVzz/h_MHz": {"HSE06": 0.75, "DD-PBE0": 0.76, "r²SCAN": 0.83, "PBEsol": 0.79}, "η_in_HSE06": 0.91}], "agreement_between_methods": {"about": "Each is against HSE06. The overlap is 1 − Σ|s − s′|/Σ(|s| + |s′|) over all atoms, and is 1 where their spins are the same. The counts and the mean are over the shells above that have a principal value of 5 MHz or more in HSE06, and the mean is of the changes' sizes, in the principal value whose axis lies nearest to that of HSE06's largest. DD-PBE0 has nearly HSE06's share of exact exchange in this host, so their agreement is little test.", "DD-PBE0": {"overlap_of_the_atoms'_spins": 1.0, "shells_with_the_same_sign_of_a": "8 of 8", "same_strongest_shell": true, "mean_change_in_the_largest_principal_value_percent": 2}, "r²SCAN": {"overlap_of_the_atoms'_spins": 0.98, "shells_with_the_same_sign_of_a": "8 of 8", "same_strongest_shell": true, "mean_change_in_the_largest_principal_value_percent": 9}, "PBEsol": {"overlap_of_the_atoms'_spins": 0.93, "shells_with_the_same_sign_of_a": "8 of 8", "same_strongest_shell": true, "mean_change_in_the_largest_principal_value_percent": 18}}, "host_crystal": {"space_group": "Ia-3", "primitive_cell_Å": ["5.3045 5.3045 5.3045", "5.3045 -5.3045 -5.3045", "-5.3045 5.3045 -5.3045"], "supercell_matrix": [[-1, 1, 0], [0, -1, 1], [1, 2, 1]], "nearest_image_Å": 15}, "run_times": ["a rough start in PBEsol or PBEsol+U, an HSE06 relaxation, and the couplings in HSE06 and then in the three other methods, in VASP (160 atoms): 4,914 s on 32 vCPUs (Intel Xeon)."]}